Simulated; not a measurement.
{"formula": "MnScAlS4", "space_group": "Imma", "property": "effective masses", "method": {"name": "r²SCAN without spin–orbit coupling or phonons, as the bare bands' conductivity masses, averaged over each edge's carriers at 300 K", "program": "The DFT code and BoltzTraP2 26.3.1", "known_error": "We have no test on magnets, whose masses depend strongly on the functional."}, "notes": ["A carrier's mass is the harmonic mean over directions.", "The distance to the next band is the least at one k-point, among the states within 0.1 eV of the edge.", "The moments are held in their order, which a real crystal may have lost at 300 K. Another order, even of nearly the same energy, can halve or double a heavy mass.", "The remaining notes are on the crystal's structure and ground state.", "r²SCAN can choose the wrong magnetic order, or give one to a crystal that really has none."], "caution": "Some of these results are doubtful; see the notes after them.", "values": {"electron_mass_mₑ": 0.55, "electron_masses_by_direction_mₑ": {"along a": 0.47, "along b": 0.58, "along c": 0.64}, "electron_density_of_states_mass_mₑ": 0.54, "effective_density_of_conduction_states_at_300_K_per_cm3": 9.8e+18, "distance_to_the_next_conduction_band_of_its_spin_eV": 0.4, "hole_mass_mₑ": 0.88, "hole_masses_by_direction_mₑ": {"along b": 0.57, "along a": 0.64, "along c": 10}, "hole_density_of_states_mass_mₑ": 1.4, "effective_density_of_valence_states_at_300_K_per_cm3": 4.4e+19, "distance_to_the_next_valence_band_of_its_spin_eV": 0.0}, "structure": {"cell": {"a": 7.296, "b": 7.363, "c": 10.388}, "sites": [["Mn", "4c", 0.25, 0.25, 0.25], ["Sc", "4a", 0, 0, 0], ["Al", "4e", 0, 0.25, 0.6325], ["S", "8h", 0, 0.0068, 0.2471], ["S", "8i", 0.2477, 0.25, 0.0001]], "relaxed_in": "r²SCAN", "starting_structure": "a calculated one from the Alexandria database"}, "ground_state": {"method": "r²SCAN", "program": "dft", "energy_above_hull_meV_per_atom": 42, "magnetic_order": "antiferromagnetic"}, "notes_on_the_results": {"notes": ["The gap of these bands, 0.39 eV, is well under HSE06's, 1.28, so their edges may be other states than the real ones, or have other shapes.", "The real crystal may be a metal, without these band edges.", "The magnetic cell is twice as large as the crystal's primitive cell. That folds the bands, so the next band can be the same one, brought from another wavevector.", "The remaining notes are on the crystal's structure and ground state.", "Without a U, the gap in r²SCAN of a compound with moments on an open d shell can be several times too narrow."]}, "run_times": {"this_property": ["r²SCAN single point with band energies, 6 runs (28 atoms, 192 k-points, spin-polarised): from 48 s (bands at 26 k-points) to 1.9 min (bands at 320 k-points) on 16 vCPUs (AMD EPYC), summing to 8.2 min.", "BoltzTraP2, band interpolation and Boltzmann transport (28 atoms, 10 bands, 302 irreducible k-points): 8 s on 4 vCPUs (AMD EPYC).", "Together these used 2.2 vCPU-hours."]}}